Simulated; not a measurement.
{"formula": "In2VBr6", "space_group": "R3", "property": "effective masses", "method": {"name": "r²SCAN+U+rVV10 without spin–orbit coupling or phonons, as the bare bands' conductivity masses, averaged over each edge's carriers at 300 K", "program": "The DFT code and BoltzTraP2 26.3.1"}, "notes": ["A carrier's mass is the harmonic mean over directions.", "The distance to the next band is the least at one k-point, among the states within 0.1 eV of the edge.", "The masses are averaged over magnetic domains.", "Spin–orbit coupling on its heavy atoms can change the masses markedly.", "The moments are held in their order, which a real crystal may have lost at 300 K. Another order, even of nearly the same energy, can halve or double a heavy mass.", "These masses can depend strongly on the U, and with the same U two codes differed by a quarter in one of our tests. Real carriers in such a crystal may hop as small polarons, which are left out.", "The remaining notes are on the crystal's structure and ground state.", "In our tests on five chlorides and bromides, the gap in r²SCAN with a U was up to 1.5 eV too narrow.", "r²SCAN+U+rVV10 can choose the wrong magnetic order, or give one to a crystal that really has none."], "caution": "Some of these results are doubtful; see the notes after them.", "values": {"electron_mass_mₑ": 5.9, "electron_masses_by_direction_mₑ": {"in the ab plane": 6.5, "along c": 4.9}, "electron_density_of_states_mass_mₑ": 9.8, "effective_density_of_conduction_states_at_300_K_per_cm3": 7.7e+20, "distance_to_the_next_conduction_band_of_its_spin_eV": 0.02, "hole_mass_mₑ": 8.7, "hole_masses_by_direction_mₑ": {"in the ab plane": 7.1, "along c": 16}, "hole_density_of_states_mass_mₑ": 9.3, "effective_density_of_valence_states_at_300_K_per_cm3": 7.1e+20, "distance_to_the_next_valence_band_of_its_spin_eV": 0.01}, "structure": {"cell": {"a": 6.697, "c": 23.598}, "sites": [["In", "3a", 0, 0, 0], ["In", "3a", 0, 0, 0.1682], ["V", "3a", 0, 0, 0.3345], ["Br", "9b", 0.0117, 0.3389, 0.9364], ["Br", "9b", 0.0131, 0.6744, 0.0648]], "relaxed_in": "r²SCAN+U+rVV10 (U = 1 eV on V)", "starting_structure": "a calculated one from the Alexandria database"}, "ground_state": {"method": "r²SCAN+U+rVV10", "program": "dft", "energy_above_hull_meV_per_atom": 50, "magnetic_order": "antiferromagnetic"}, "notes_on_the_results": {"notes": ["The magnetic cell is twice as large as the crystal's primitive cell. That folds the bands, so the next band can be the same one, brought from another wavevector."], "on_the_method": {"known_error": "We have no test on magnets or on bands as narrow as its electrons' and holes', whose masses depend strongly on the functional and the U, and whose real carriers often hop as small polarons."}}, "run_times": {"this_property": ["r²SCAN+U+rVV10 single point with band energies, 6 runs (18 atoms, 100 k-points, spin-polarised): from 46 s (bands at 1 k-point) to 5.5 min (bands at 320 k-points) on 16 vCPUs (Intel Xeon), summing to 16 min.", "BoltzTraP2, band interpolation and Boltzmann transport (18 atoms, 10 bands, 529 irreducible k-points): 6 s on 4 vCPUs (AMD EPYC).", "Together these used 4.4 vCPU-hours."]}}